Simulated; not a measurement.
{"formula": "NiRu2Ir9", "space_group": "P4/mmm", "property": "electric field gradients and quadrupole couplings", "method": {"name": "r²SCAN", "program": "dft", "known_error": "In our tests on 74 crystals, none a known magnet or with a U, 83 quadrupole couplings lay typically 10% from the measured ones, but small ones can be far off, and in four salts with nearly degenerate d orbitals Fe's Mössbauer splittings were mostly 1.6 to 3 times too large."}, "notes": ["Spin–orbit coupling is left out, which can move the gradients at and beside Ir. In our tests it moved some heavy elements' by next to nothing, and Bi's in Bi₂Se₃ by over half.", "The gradients are those of the magnetic state, whose order, uneven filling of the orbitals or slight distortion can give a site a gradient or an asymmetry that the structure's symmetry forbids. An NQR line leaves out the hyperfine field of that order, which would split it."], "caution": "Some of these results are doubtful; see the notes after them.", "values": {"sites": null}, "structure": {"cell": {"a": 3.809, "c": 11.442}, "sites": [["Ni", "1a", 0, 0, 0], ["Ru", "2g", 0, 0, 0.3275], ["Ir", "1c", 0.5, 0.5, 0], ["Ir", "2e", 0, 0.5, 0.5], ["Ir", "2h", 0.5, 0.5, 0.3341], ["Ir", "4i", 0, 0.5, 0.166]], "relaxed_in": "r²SCAN", "starting_structure": "a calculated one from the Alexandria database"}, "ground_state": {"method": "r²SCAN", "program": "dft", "energy_above_hull_meV_per_atom": 14, "magnetic_order": "ferromagnetic", "kind_of_order_is_decided_in_this_method": false}, "notes_on_the_results": {"notes": ["The gradients are for atoms at rest. Vzz is the tensor's principal value of largest size, in 10²¹ V/m², and η its asymmetry. C_Q is the size of eQVzz/h, for ¹⁹¹Ir, which has spin 3/2 and Q = +816 mb (Stone, IAEA, INDC(NDS)-0833, 2021). A site's number counts its element's sites in the structure's order. None is given as a value, since a gradient at Ir didn't settle.", "At Ir1, Vzz = −8.57 along c and η = 0, so ¹⁹¹Ir has C_Q = 169 MHz and its NQR line at 84.6 MHz.", "At Ir2, Vzz = ±2.10 and η = 0.98, so ¹⁹¹Ir has C_Q = 41.4 MHz and its NQR line at 23.8 MHz.", "The gradient at Ir3 didn't settle, since its Vzz of about −0.40 changes by 0.15 on a coarser mesh of k-points.", "At Ir4, Vzz = −4.95 at right angles to c and η = 0.03, so ¹⁹¹Ir has C_Q = 97.7 MHz and its NQR line at 48.8 MHz.", "By Löwdin's projections, Ir1's d orbitals hold 7.90 electrons, and dxy + dx²−y² − (dxz + dyz)/2 − dz² is +0.05, with z along the axis of Vzz; Ir2's d orbitals hold 7.84 electrons, and dxy + dx²−y² − (dxz + dyz)/2 − dz² is −0.03, with z along the axis of Vzz; Ir4's d orbitals hold 7.86 electrons, and dxy + dx²−y² − (dxz + dyz)/2 − dz² is +0.02, with z along the axis of Vzz. These counts move charge from anions to cations, so they compare only between sites with like neighbours, and to about 0.03 electron. A positive imbalance makes Vzz more positive, but uneven p orbitals, which aren't counted, often outweigh it.", "Vzz at other sites: Ni −1.04, Ru −0.99.", "At another element's site that isn't called unsure, a coarser mesh of k-points may change the gradient by up to a quarter, or by 0.04 × 10²¹ V/m² where it is small.", "The remaining notes are on the crystal's structure and ground state.", "The magnetic order is undecided, since the lowest states are too close to rank with confidence. DFT often gives a metal weak moments that the real one lacks, so this one's may not be real."]}, "run_times": {"this_property": ["r²SCAN single point with electric field gradients, 2 runs (12 atoms, spin-polarised, 800 eV cutoff): 89 s (486 k-points) and 2.9 min (1,152 k-points) on 16 vCPUs (AMD EPYC).", "r²SCAN single point (12 atoms, 486 k-points, spin-polarised): 60 s on 16 vCPUs (Intel Xeon).", "Together these used 86 vCPU-minutes."]}}